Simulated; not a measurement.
{"formula": "YCo2RuGa4", "space_group": "R-3m", "property": "electric field gradients and quadrupole couplings", "method": {"name": "r²SCAN", "program": "dft", "known_error": "In our tests on 74 crystals, none a known magnet or with a U, 83 quadrupole couplings lay typically 10% from the measured ones, but small ones can be far off, and in four salts with nearly degenerate d orbitals Fe's Mössbauer splittings were mostly 1.6 to 3 times too large."}, "notes": ["The gradients are for atoms at rest. Vzz is the tensor's principal value of largest size. A coupling is the size of eQVzz/h, for the isotope's tabulated quadrupole moment Q (Stone, IAEA, INDC(NDS)-0833, 2021). A site's number counts its element's sites in the structure's order.", "The gradients are those of the magnetic state, whose order, uneven filling of the orbitals or slight distortion can give a site a gradient or an asymmetry that the structure's symmetry forbids. Where it makes a site's atoms differ, the largest is given. An NQR line leaves out the hyperfine field of that order, which would split it.", "The remaining notes are on the crystal's structure and ground state.", "r²SCAN puts the magnetic metals Cr, Fe and Co too low in energy beside many of their compounds, so one that has been made can seem unstable, most of all where that element is among its competing phases.", "r²SCAN can give a metal moments that are too large, or that the real one lacks, and can choose the wrong order."], "caution": "Some of these results are doubtful; see the notes after them.", "structure": {"cell": {"a": 4.06, "c": 26.07}, "sites": [["Y", "3a", 0, 0, 0], ["Co", "6c", 0, 0, 0.236], ["Ru", "3b", 0, 0, 0.5], ["Ga", "6c", 0, 0, 0.1304], ["Ga", "6c", 0, 0, 0.4033]], "relaxed_in": "r²SCAN", "starting_structure": "a calculated one from the Alexandria database"}, "values": {"sites": {"Y": {"Vzz_1e21_V_per_m2": -0.17, "asymmetry": 0.11}, "Co": {"Vzz_1e21_V_per_m2": -0.1, "asymmetry": 1.0, "isotope": "59Co", "quadrupole_coupling_size_MHz": 0.97, "highest_NQR_line_MHz": 0.186}, "Ru": {"Vzz_1e21_V_per_m2": -3.27, "asymmetry": 0.18, "isotope": "101Ru", "quadrupole_coupling_size_MHz": 36.4, "highest_NQR_line_MHz": 10.8}, "Ga1": {"Vzz_1e21_V_per_m2": 6.93, "asymmetry": 0.01, "Vzz_axis": "along c (towards a neighbouring Co)", "isotope": "69Ga", "quadrupole_coupling_size_MHz": 28.6, "highest_NQR_line_MHz": 14.3}, "Ga2": {"Vzz_1e21_V_per_m2": -1.69, "asymmetry": 0.2, "Vzz_axis": "along c (towards a neighbouring Ru)", "isotope": "69Ga", "quadrupole_coupling_size_MHz": 6.99, "highest_NQR_line_MHz": 3.52}}}, "ground_state": {"method": "r²SCAN", "program": "dft", "energy_above_hull_meV_per_atom": 114, "magnetic_order": "antiferromagnetic"}, "notes_on_the_results": {"notes": ["By Löwdin's projections, Ga1's p orbital along the axis of Vzz holds 0.69 electrons, and the two across it 0.78 each on average; Ga2's p orbital along the axis of Vzz holds 0.85 electrons, and the two across it 0.80 each on average. These counts move charge from anions to cations, so they compare only between sites with like neighbours, and to about 0.03 electron. In our tests an imbalance of under 0.2 electron followed the gradient poorly.", "At Y, Co and Ru, a coarser mesh of k-points may change the gradient by up to a quarter, or by 0.04 × 10²¹ V/m² where it is small.", "Where the asymmetry is near 1, Vzz's sign and axis say little.", "The remaining notes are on the crystal's structure and ground state.", "In its magnetic order, a distortion strains the crystal by up to 0.3%, which is averaged out in the structure that is given."]}, "run_times": {"this_property": ["r²SCAN single point with electric field gradients, 2 runs (16 atoms, spin-polarised): 67 s (360 k-points) and 1.7 min (770 k-points) on 16 vCPUs (AMD EPYC).", "r²SCAN single point (16 atoms, 400 k-points, spin-polarised): 96 s on 16 vCPUs (AMD EPYC).", "Together these used 71 vCPU-minutes."]}}